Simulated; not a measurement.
{"formula": "La3Pd8Au", "space_group": "R3m", "property": "relaxed structure and formation energy", "method": {"name": "r²SCAN", "program": "dft", "known_error": "On alloys and other crystals with few anions or none in our tests, it missed measured formation enthalpies by 0.05 eV per atom and volumes by 1.5% on average. Its competing phases and elements may have used any of our builds. Put on one zero, their energies agreed within 0.13 meV per atom in nine of ten, but about one magnetic run in fifty ended in another state."}, "notes": ["A learned potential took the relaxation's first steps, and DFT finished it. No distortion of lower symmetry was looked for, except any that an order of spins or orbitals brings, so the crystal may be unstable against one.", "The values with spin–orbit coupling rest on a further run, with no atom moved. All the others leave it out.", "The hull is built from a list of measured and predicted phases of these elements, in the same method. Most of those were relaxed by a learned potential and then loosely by DFT, which in a few left the potential's cell as it was.", "In our tests the cohesive energies of 22 transition metals missed by 0.4 eV per atom on average, and a compound carries its elements' errors in proportion.", "The states at the Fermi level are averaged over about 0.1 eV.", "A label such as La1 counts that element's sites, in the structure's order.", "The formation energy is relative to double hcp La, fcc Pd (ferromagnetic in r²SCAN, unlike the real metal; the moments lower that metal by about 10 meV per Pd atom) and fcc Au.", "Our list of phases has no other structure of this formula, so none was compared."], "values": {"formation_energy_eV_per_atom": -0.789, "energy_above_hull_meV_per_atom": 28, "cohesive_energy_eV_per_atom": 4.79, "band_gap_eV": 0.0, "states_at_fermi_level_per_eV_per_atom": 0.3, "unenhanced_sommerfeld_coefficient_mJ_per_K2_per_mol_of_atoms": 0.71, "density_g_per_cm3": 10.49, "volume_Å3_per_atom": 19.32, "magnetic_order": "none", "formation_energy_with_spin_orbit_eV_per_atom": -0.785, "band_gap_with_spin_orbit_eV": 0.0, "states_at_fermi_level_with_spin_orbit_per_eV_per_atom": 0.3, "dimensions_of_bonding": 3, "is_polar": true, "nearest_neighbours_Å": {"Pd–Pd": 2.7, "La–Pd": 3.01, "Pd–Au": 3.04}, "neighbours": {"La1": "12 Pd (3 at 3.02, 3 at 3.16 and 6 at 3.36 Å), 3 Au at 3.21 Å and 1 La at 3.56 Å", "La2": "12 Pd (6 at 3.16, 3 at 3.21 and 3 at 3.28 Å) and 4 La (3 at 3.53 and 1 at 3.56 Å)", "La3": "12 Pd (6 at 3.01, 3 at 3.29 and 3 at 3.56 Å), 1 Au at 3.20 Å and 3 La at 3.53 Å", "Pd1": "6 Pd (3 at 2.75 and 3 at 2.76 Å), 3 La at 3.16 Å and 3 Au at 3.17 Å [icosahedron]", "Pd2": "6 Pd at 2.74 Å and 6 La (3 at 3.21 and 3 at 3.29 Å) [icosahedron]", "Pd3": "6 Pd (4 at 2.73, 1 at 2.74 and 1 at 2.76 Å), 1 Au at 3.04 Å and 5 La (2 at 3.16, 2 at 3.36 and 1 at 3.56 Å) [icosahedron]", "Pd4": "6 Pd (2 at 2.70, 1 at 2.74 and 3 at 2.75 Å), 4 La (2 at 3.01, 1 at 3.02 and 1 at 3.28 Å) and 2 Au at 3.34 Å [icosahedron]", "Au": "12 Pd (3 at 3.04, 3 at 3.17 and 6 at 3.34 Å) and 4 La (1 at 3.20 and 3 at 3.21 Å)"}, "lowest_mixture_of_other_formulas": [{"formula": "LaPd3", "space_group": "Pm-3m", "share_of_atoms": 0.8, "formation_energy_eV_per_atom": -0.82, "structure_is_from": "the Materials Project"}, {"formula": "La2Pd3Au4", "space_group": "Fmmm", "share_of_atoms": 0.15, "formation_energy_eV_per_atom": -0.778, "structure_is_from": "Alexandria"}, {"formula": "LaPdAu", "space_group": "P-62m", "share_of_atoms": 0.05, "formation_energy_eV_per_atom": -0.896, "structure_is_by_analogy": true}], "energy_above_that_mixture_meV_per_atom": 28}, "structure": {"cell": {"a": 5.453, "c": 27.008}, "sites": [["La", "3a", 0, 0, 0], ["La", "3a", 0, 0, 0.1316], ["La", "3a", 0, 0, 0.5244], ["Pd", "3a", 0, 0, 0.3222], ["Pd", "3a", 0, 0, 0.8224], ["Pd", "9b", 0.1667, 0.8333, 0.406], ["Pd", "9b", 0.1684, 0.8316, 0.9051], ["Au", "3a", 0, 0, 0.6431]], "relaxed_in": "r²SCAN", "before_relaxation": {"source": "a calculated one from the Alexandria database", "space_group": "R3m", "cell": {"a": 5.492, "c": 27.16}, "sites": [["La", "3a", 0, 0, 0], ["La", "3a", 0, 0, 0.1315], ["La", "3a", 0, 0, 0.5234], ["Pd", "3a", 0, 0, 0.3217], ["Pd", "3a", 0, 0, 0.8219], ["Pd", "9b", 0.1667, 0.8333, 0.4056], ["Pd", "9b", 0.1683, 0.8317, 0.9046], ["Au", "3a", 0, 0, 0.6419]]}}, "notes_on_the_results": {"notes": ["The relaxed crystal is itself among the listed phases, one from Alexandria.", "No lower state came from starting with parallel spins."]}, "run_times": {"relaxation_and_ground_state": ["The learned potential PET-MAD, first guess at the structure, which DFT may not use (12 atoms): 18 s on 4 vCPUs (AMD EPYC).", "r²SCAN single point, 5 runs (12 atoms): from 29 s (49 k-points, spin-polarised) to 81 s (500 k-points) on 4 vCPUs (Intel Xeon), summing to 4.4 min.", "r²SCAN relaxation (12 atoms, 196 k-points, 5 steps): 10 s on 16 vCPUs (AMD EPYC).", "r²SCAN single point with band energies (12 atoms, 196 k-points, bands at 98 k-points): 15 s on 16 vCPUs (AMD EPYC).", "r²SCAN single point with density of states (12 atoms, 108 k-points, 864-point k-mesh for the density of states): 23 s on 16 vCPUs (Intel Xeon).", "r²SCAN+SOC single point with density of states (12 atoms, 108 k-points, 864-point k-mesh for the density of states): 1.8 min on 16 vCPUs (Intel Xeon).", "Together these used 60 vCPU-minutes."]}}